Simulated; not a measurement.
{"formula": "K2Ag2HfTe4", "space_group": "C222", "property": "relaxed structure and formation energy", "method": {"name": "r²SCAN+rVV10", "program": "dft"}, "notes": ["A learned potential took the relaxation's first steps, and DFT finished it. No distortion of lower symmetry was looked for, except any that an order of spins or orbitals brings, so the crystal may be unstable against one.", "The values with spin–orbit coupling rest on a further run, with no atom moved. All the others leave it out.", "The hull is built from a list of measured and predicted phases of these elements, in the same method. Most of those were relaxed by a learned potential and then loosely by DFT, which in a few left the potential's cell as it was.", "In our tests the cohesive energies of 22 transition metals missed by 0.4 eV per atom on average, and a compound carries its elements' errors in proportion.", "A label such as Ag1 counts that element's sites, in the structure's order.", "The formation energy is relative to bcc K, fcc Ag, hcp Hf and trigonal Te.", "Our list of phases has no other structure of this formula, so none was compared.", "r²SCAN+rVV10 puts Cu's and Ag's filled d levels too high, so such a compound's gap is typically 0.6 to 1.1 eV too narrow, and can close."], "structure": {"cell": {"a": 6.384, "b": 14.594, "c": 6.373}, "sites": [["K", "4k", 0.25, 0.25, 0.2517], ["Ag", "2a", 0, 0, 0], ["Ag", "2c", 0.5, 0, 0.5], ["Hf", "2b", 0, 0.5, 0], ["Te", "8l", 0.2423, 0.3864, 0.7579]], "relaxed_in": "r²SCAN+rVV10", "before_relaxation": {"source": "a calculated one, made by putting other elements into a structure from the Materials Project or the Crystallography Open Database and relaxing it with the learned potential PET-OMat", "space_group": "C222", "cell": {"a": 6.505, "b": 14.978, "c": 6.498}, "sites": [["K", "4k", 0.25, 0.25, 0.245], ["Ag", "2a", 0, 0, 0], ["Ag", "2c", 0.5, 0, 0.5], ["Hf", "2b", 0, 0.5, 0], ["Te", "8l", 0.2375, 0.3883, 0.7618]]}}, "values": {"formation_energy_eV_per_atom": -0.834, "energy_above_hull_meV_per_atom": 16, "cohesive_energy_eV_per_atom": 3.6, "band_gap_eV": 1.61, "gap_is_direct": false, "least_direct_gap_eV": 1.75, "density_g_per_cm3": 5.5, "volume_Å3_per_atom": 32.98, "magnetic_order": "none", "formation_energy_with_spin_orbit_eV_per_atom": -0.829, "band_gap_with_spin_orbit_eV": 1.61, "least_direct_gap_with_spin_orbit_eV": 1.72, "dimensions_of_bonding": 3, "is_polar": false, "nearest_neighbours_Å": {"Hf–Te": 2.74, "Ag–Te": 2.8, "K–Te": 3.72}, "neighbours": {"K": "8 Te (4 at 3.72, 2 at 3.79 and 2 at 3.80 Å) [KTe₈ cube]", "Ag1": "4 Te at 2.80 Å and 2 Hf at 3.19 Å [AgTe₄ tetrahedron]", "Ag2": "4 Te at 2.80 Å and 2 Hf at 3.19 Å [AgTe₄ tetrahedron]", "Hf": "4 Te at 2.74 Å and 4 Ag at 3.19 Å [HfTe₄ tetrahedron]", "Te": "1 Hf at 2.74 Å, 2 Ag at 2.80 Å and 4 K (2 at 3.72, 1 at 3.79 and 1 at 3.80 Å)"}, "lowest_mixture_of_other_formulas": [{"formula": "KAgHfTe3", "space_group": "Pnma", "share_of_atoms": 0.667, "formation_energy_eV_per_atom": -0.903, "structure_is_from": "OQMD"}, {"formula": "KAgTe", "space_group": "P6_3/mmc", "share_of_atoms": 0.333, "formation_energy_eV_per_atom": -0.743, "structure_is_by_analogy": true}], "energy_above_that_mixture_meV_per_atom": 16}, "notes_on_the_results": {"notes": ["Through its 4 Te, each Ag shares edges with 2 Hf, and corners with 4 Ag (Ag–Te–Ag 107°). Through its 4 Te, Hf shares edges with 4 Ag. That count leaves out K.", "No moments survive from a start with parallel spins.", "The band gap is indirect, from the zone-boundary point k = (0, 0, 0.5) to the zone-boundary point k = (0, 1, 0). The least direct gap lies at the zone-boundary point k = (0, 0, 0.5). Here k is in the reciprocal axes of the conventional cell."], "on_the_method": {"known_error": "On compounds with a large volume per atom in our tests, it missed measured formation enthalpies by 0.06 eV per atom and volumes by 1.7% on average. Its competing phases and elements may have used any of our builds. Put on one zero, their energies agreed within 0.13 meV per atom in nine of ten, but about one magnetic run in fifty ended in another state."}}, "run_times": {"relaxation_and_ground_state": ["r²SCAN+rVV10 single point, 3 runs (9 atoms): from 16 s (3×3×3 k-mesh) to 18 s (36 k-points, spin-polarised) on 4 vCPUs (Intel Xeon), summing to 51 s.", "r²SCAN+rVV10 relaxation (9 atoms, 36 k-points, 5 steps): 17 s on 4 vCPUs (Intel Xeon Platinum 8488C).", "r²SCAN+rVV10 single point with band energies, 3 runs (9 atoms, 36 k-points): from 19 s (bands at 16 k-points) to 37 s (bands at 63 k-points) on 4 vCPUs (Intel Xeon), summing to 85 s.", "r²SCAN+rVV10+SOC single point with band energies (9 atoms, 3×3×3 k-mesh, bands at 10 k-points): 35 s on 4 vCPUs (Intel Xeon 6975P-C).", "Together these used 13 vCPU-minutes."]}}